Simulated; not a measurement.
{"formula": "LiSrP3O9", "space_group": "P-1", "property": "elastic stiffness", "method": {"name": "r²SCAN, from the stresses under strains of about 1% with the atoms relaxed, at 0 K", "program": "dft", "known_error": "In our tests of r²SCAN on semiconductors and insulators without moments, the bulk modulus was typically 6% from the measured one (167 crystals), and the shear modulus 4%, mostly too high (57)."}, "notes": ["The constants are the independent ones, in Voigt's notation, with x along a and y in the plane of a and b.", "The first three moduli are a polycrystal's, as Hill's means of Reuss's and Voigt's bounds, and they give the sound speeds and the Debye temperature. The hydrostatic bulk modulus is a single crystal's, in the limit of zero pressure. The minimum conductivity is Cahill's estimate of what vibrations alone would carry in the same solid fully disordered, at high temperature, and isn't the crystal's.", "An elastically stable crystal can still have unstable vibrations.", "The remaining notes are on the crystal's structure and ground state.", "The gap in r²SCAN is typically 20 to 30% too narrow, by our tests."], "structure": {"cell": {"a": 6.783, "b": 7.196, "c": 7.388, "alpha": 83.48, "beta": 80.36, "gamma": 81.47}, "sites": [["Li", "2i", 0.034, 0.1754, 0.1743], ["Sr", "2i", 0.4834, 0.7721, 0.8487], ["P", "2i", 0.0878, 0.6145, 0.2166], ["P", "2i", 0.2708, 0.8445, 0.4418], ["P", "2i", 0.3501, 0.2858, 0.7668], ["O", "2i", 0.1238, 0.749, 0.0493], ["O", "2i", 0.1459, 0.3555, 0.6905], ["O", "2i", 0.1501, 0.4087, 0.2036], ["O", "2i", 0.181, 0.6715, 0.3849], ["O", "2i", 0.2082, 0.8561, 0.6434], ["O", "2i", 0.2437, 0.014, 0.3089], ["O", "2i", 0.3354, 0.1154, 0.902], ["O", "2i", 0.4329, 0.4408, 0.835], ["O", "2i", 0.4887, 0.2313, 0.5754]], "relaxed_in": "r²SCAN", "starting_structure": "a measured one from the Crystallography Open Database"}, "values": {"bulk_modulus_GPa": 49.9, "shear_modulus_GPa": 31.6, "young_modulus_GPa": 78.3, "poisson_ratio": 0.24, "elastically_stable": true, "elastic_constants_GPa": {"C11": 171, "C12": 34.6, "C13": 25.4, "C22": 109, "C23": 18.7, "C33": 67.8, "C44": 24.0, "C55": 28.8, "C66": 34.7, "C14": 5.0, "C15": 0.3, "C16": -20.0, "C24": -5.6, "C25": 2.3, "C26": -1.1, "C34": -8.2, "C35": 11.1, "C36": 6.3, "C45": 4.1, "C46": 0.0, "C56": 8.1}, "density_g_per_cm3": 3.14, "hydrostatic_bulk_modulus_GPa": 43.6, "bulk_modulus_bounds_GPa": [43.6, 56.1], "shear_modulus_bounds_GPa": [27.8, 35.4], "universal_anisotropy_index": 1.7, "bulk_over_shear_modulus": 1.58, "young_moduli_along_x_y_z_GPa": [137, 97.9, 53.0], "linear_compressibilities_along_x_y_z_per_TPa": [2.31, 6.56, 14.0], "longitudinal_sound_speed_km_per_s": 5.41, "transverse_sound_speed_km_per_s": 3.17, "mean_sound_speed_km_per_s": 3.52, "debye_temperature_K": 451, "minimum_lattice_thermal_conductivity_W_per_m_K": 1.2}, "ground_state": {"method": "r²SCAN", "program": "dft", "energy_above_hull_meV_per_atom": 0, "magnetic_order": "none"}, "run_times": {"this_property": ["r²SCAN relaxation in a fixed cell for the elastic constants, 13 runs (28 atoms, 60 k-points): from 20 s (5 steps) to 38 s (9 steps) on 16 vCPUs (AMD EPYC), summing to 6.5 min."]}}